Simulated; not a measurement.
{"formula": "Tl2UCl6", "space_group": "P2_1/c", "property": "effective masses", "method": {"name": "r²SCAN+U without spin–orbit coupling or phonons, as the bare bands' conductivity masses, averaged over each edge's carriers at 300 K", "program": "The DFT code and BoltzTraP2 26.3.1"}, "notes": ["A carrier's mass is the harmonic mean over directions.", "The distance to the next band is the least at one k-point, among the states within 0.1 eV of the edge.", "A density-of-states mass is that of one band with both spins which would hold as many carriers.", "The moments are held in their order, which a real crystal may have lost at 300 K. Another order, even of nearly the same energy, can halve or double a heavy mass.", "Values are capped at 50 mₑ. A heavier mass is only rough, and the interpolation's noise can make it far too light.", "These masses can depend strongly on the U, and with the same U two codes differed by a quarter in one of our tests. Real carriers in such a crystal may hop as small polarons, which are left out.", "In reality an actinide's 5f bands are much changed by spin–orbit coupling and by correlation, which are left out, so the figures for any edge that is made of them are only a rough guide.", "Coordinates of k are in the reciprocal axes of the conventional cell.", "The remaining notes are on the crystal's structure and ground state.", "The ground state's moments on uranium are the spins alone, without the orbital moments that spin–orbit coupling brings. The real moments on uranium, and their order, may be quite different, or they may vanish.", "In our tests on UO₂, CeO₂ and CeF₃, the gap in r²SCAN+U was about 1 to 3 eV too narrow (against the measured gaps in Chen and Kaltsoyannis, J. Phys. Chem. C 126, 11426, 2022; Lukens et al., Chemical Science, 2023; and Itoh et al., Journal of Luminescence, 2009).", "With spin–orbit coupling a gap in r²SCAN+U is usually too narrow, so it needn't be nearer the real one than the gap without.", "r²SCAN+U can choose the wrong magnetic order, or give one to a crystal that really has none."], "caution": "Some of these results are doubtful; see the notes after them.", "structure": {"cell": {"a": 7.23, "b": 8.298, "c": 11.957, "beta": 123.55}, "sites": [["Tl", "4e", 0.2782, 0.0889, 0.7463], ["U", "2a", 0, 0, 0], ["Cl", "4e", 0.143, 0.0364, 0.2538], ["Cl", "4e", 0.2225, 0.7282, 0.0547], ["Cl", "4e", 0.3494, 0.16, 0.0407]], "relaxed_in": "r²SCAN+U (U = 1 eV on uranium)", "starting_structure": "a calculated one from the Alexandria database"}, "values": {"electron_mass_mₑ": "over 50", "electron_masses_by_direction_mₑ": {"at 3° from c": 34, "along b": "over 50", "at 3° from the normal to the bc plane": "over 50"}, "electron_density_of_states_mass_mₑ": 20, "effective_density_of_conduction_states_at_300_K_per_cm3": 2.3e+21, "conduction_bottom_at": "zone-boundary point k = (0, 0.5, 0.5)", "distance_to_the_next_conduction_band_of_its_spin_eV": 0.0, "distance_to_the_conduction_bottom_of_the_other_spin_eV": 0.88, "hole_mass_mₑ": 25, "hole_masses_by_direction_mₑ": {"at 4° from the normal to the ab plane": 18, "along b": 25, "at 4° from a": 45}, "hole_density_of_states_mass_mₑ": 7.2, "effective_density_of_valence_states_at_300_K_per_cm3": 4.8e+20, "valence_top_at": "zone-boundary point k = (0.5, 0, 0)", "distance_to_the_next_valence_band_of_its_spin_eV": 0.0, "distance_to_the_valence_top_of_the_other_spin_eV": 1.13}, "ground_state": {"method": "r²SCAN+U", "program": "dft", "energy_above_hull_meV_per_atom": 0, "magnetic_order": "ferromagnetic", "kind_of_order_is_decided_in_this_method": false}, "notes_on_the_results": {"notes": ["Electrons, whose edge lies at the zone-boundary point k = (0, 0.5, 0.5): 33.9 mₑ at 3° from c, 51 along b and 270 at 3° from the normal to the bc plane, with a harmonic mean of 57. Their density-of-states mass, that of one band with both spins which would hold as many carriers as all their valleys do, is 20.4 mₑ. Two bands of one spin meet at the edge, to within 5 meV. The other spin's edge lies about 0.88 eV higher.", "The gap of these bands, 1.90 eV, is well under HSE06's, 3.27, so their edges may be other states than the real ones, or have other shapes.", "The interpolation failed our checks on a uniform k-mesh of 96 points, so these masses are from one of 252, with any finer points near the band edges.", "A check of the slopes at some points suggests that the interpolation makes the holes about 10% too heavy.", "The remaining notes are on the crystal's structure and ground state.", "The magnetic order is undecided, since the lowest states are too close to rank with confidence. The spins lie 7.2 Å or more apart and hardly couple, so they would be paramagnetic at all but the lowest temperatures."], "on_the_method": {"known_error": "We have no test on magnets or on bands as narrow as its electrons' and holes', whose masses depend strongly on the functional and the U, and whose real carriers often hop as small polarons."}}, "run_times": {"this_property": ["r²SCAN+U single point with band energies, 10 runs (18 atoms, 72 k-points, spin-polarised): from 73 s (bands at 1 k-point) to 7.3 min (bands at 320 k-points) on 16 vCPUs (Intel Xeon), summing to 35 min.", "BoltzTraP2, band interpolation and Boltzmann transport, 2 runs (18 atoms, 10 bands): 4 s (111 irreducible k-points) and 7 s (532 irreducible k-points) on 4 vCPUs (AMD EPYC).", "Together these used 9.3 vCPU-hours."]}}